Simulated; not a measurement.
{"series": "Guests making the same hops into vacancies of amorphous Ru₃₇Ta₃₇N₂₆, in which only the guest changes", "guest": "Nb", "host": "amorphous Ru₃₇Ta₃₇N₂₆", "what": "One Nb atom on a site of Ru or Ta, hopping into a vacancy of that site's element beside it. A real glass needn't diffuse by vacancies, which can close up, above all when it's warm.", "method": "Plane-wave PAW DFT in our DFT code, in neutral cells at the host's own lattice, with a Gaussian smearing of 0.1 eV and no vibrational terms. r²SCAN relaxed the atoms to about 0.025 eV/Å, and ran climbing-image elastic bands to 0.06, at the one k-point (¼, ¼, ¼) and without the program's default test that a top has only one unstable direction. Its energies are single points with a search for lower electronic states, on a shifted 2×2×2 mesh, with a smooth cutoff centred on 510 eV, and are extrapolated to no smearing. PBEsol and RPBE have the same structures, scaled to the host's volume in that functional, with no relaxation or search of their own, so a very low barrier can come out negative. They start from r²SCAN's state, or for a foreign guest from V to Ni afresh, with a moment on it.", "search": "The learned potential PET-MAD-S 1.6 tried 24 random vacancies, each with up to three of its nearest like atoms. 21 stayed open at both ends of a hop with a barrier, and each took its easiest such hop. r²SCAN ran 12 of them for the host's own atom, and these are among those that it confirmed. So they aren't a fair sample of all its sites, and probably favour that atom over a guest. A guest starts from that atom's band. The potential also relaxed three bowed paths for it, and r²SCAN ran the lowest that went another way, if that was about as low. Other neighbours' hops, and the vacancy's way back round the guest, weren't tried.", "definitions": "The substitution energy is that of exchanging a host atom for the guest, with both elements as reservoirs. It and the binding count from any lower state to which the host relaxed once its atom was put back (host_settled_by_eV). A vacancy's formation energy is against its own element too. The binding is positive where the guest makes the vacancy cheaper to form. The barrier is the path's top over its start. The activation over the host's own atom is the guest's barrier, less that atom's on the same hop and less the binding. An element's reference is its crystal, relaxed in each functional: body-centred cubic Nb; hexagonal close-packed Ru; body-centred cubic Ta. A rate is (kT/h) exp(−barrier/kT), with that prefactor assumed, for a guest that is already at the start. It ignores the hop back, and so is no rate of diffusion. Neighbours lie within 0.45 Å of the sum of the two covalent radii. Charges and volumes are Bader's, and are null where the program warned of unstable basins at or beside the guest, and for Be, whose charges proved erratic. Moments are Hirshfeld's, and in a host that is otherwise no magnet a small one on the cell alone may be an artefact. atoms_near lists those within 3.6 Å of the guest, by their x, y and z from it in Å. band is at the one k-point, and gives each image's distance of the guest from its start in Å, and its energy in eV. Of the other bands, an unfinished one was usually stopped as too high, so its top is no saddle, and one to no well ends under 0.05 eV below its top. band's_warnings are the program's own codes. estimated_change_at_a_relaxed_volume_eV comes from the pressures and the bulk modulus, and isn't included in any value.", "lab_check": "This sort of host hasn't been checked. In metallic glasses, changes between guests in the main method's mean activation over the host's own atom missed those in measured activation energies of diffusion by 105% of their size.", "known_errors": "Sites differ, and one guest's barriers in one host scatter by a median 60% of their mean. A missed path leaves a barrier too high. Twice as many bowed paths from another seed moved 48 barriers by a mean of 0.000 eV (0.0% of their mean size). Going from the one k-point to the mesh moved 1309 barriers of voids and vacancies by a mean of 0.05 eV (5% of their mean size), and a 3×3×3 mesh then moved 16 voids' barriers by a mean of 0.02 eV (1% of their mean size). VASP's r²SCAN, on the same structures, differed from 23 barriers by a mean of 0.005 eV (0.5% of their mean size). The test of a top's order left 13 voids' barriers unchanged, 12 of them in metallic glasses. Three more, in trial cells of nitrides, gave no comparison, as the repeat found a lower start. No larger cell was tried.", "the_host": {"cells": "3 periodic cells with no surface, chosen from four or five for a low energy and no strong Bragg peak, though so small a cell can be partly ordered or demixed. Learned potentials quenched them from the melt (NEP89, under 1 GPa, at about 40 and 100 K/ps), with springs to keep hot anions from pairing. The learned PET-MAD-S 1.6 annealed each briefly and kept whichever of 540 or more local disturbances, swaps of unlike atoms among them, lowered it, and r²SCAN relaxed it to about zero stress. Such a glass can still settle further, and a deposited film can be more porous, less pure or crystalline.", "atoms_in_a_cell": {"N": 28, "Ru": 40, "Ta": 40}, "in_r²SCAN_without_spin": {"density_g_cm3": 13.24, "one_cell's_rough_bulk_modulus_GPa": 230, "states_at_the_Fermi_level_per_eV_and_atom": 0.48, "mean_Bader_charges_e": {"N": -1.59, "Ru": -0.57, "Ta": 1.68}}}, "over_the_hops": {"on_Ru_sites": {"substitution_energy_eV": {"count": 2, "mean": {"r²SCAN": 0.03, "PBEsol": -0.02, "RPBE": 0.0}, "r²SCAN's_range": [-0.11, 0.17], "r²SCAN's_standard_error": 0.14, "methods'_agreement_beyond_0.05_eV": {"on_each_member's_sign": {"agree": 2, "disagree": 0}, "on_each_pair's_order": {"agree": 1, "disagree": 0}}}, "binding_to_the_vacancy_eV": {"count": 1, "mean": {"r²SCAN": 0.0, "PBEsol": -0.18, "RPBE": 0.0}, "methods'_agreement_beyond_0.05_eV": {"on_each_member's_sign": {"agree": 0, "disagree": 0, "too_close_to_tell": 1}}}, "barrier_eV": {"count": 1, "mean": {"r²SCAN": 1.4, "PBEsol": 1.11, "RPBE": 1.35}, "methods'_agreement_beyond_0.05_eV": {"on_each_member's_sign": {"agree": 1, "disagree": 0}}}, "activation_over_the_host's_own_atom_eV": {"count": 1, "mean": {"r²SCAN": -0.68, "PBEsol": -0.76, "RPBE": -0.63}, "methods'_agreement_beyond_0.05_eV": {"on_each_member's_sign": {"agree": 1, "disagree": 0}}}}, "on_Ta_sites": {"substitution_energy_eV": {"count": 2, "mean": {"r²SCAN": 0.05, "PBEsol": 0.05, "RPBE": 0.05}, "r²SCAN's_range": [0.02, 0.08], "r²SCAN's_standard_error": 0.03, "methods'_agreement_beyond_0.05_eV": {"on_each_member's_sign": {"agree": 1, "disagree": 0, "too_close_to_tell": 1}, "on_each_pair's_order": {"agree": 1, "disagree": 0}}}, "binding_to_the_vacancy_eV": {"count": 2, "mean": {"r²SCAN": -0.06, "PBEsol": -0.06, "RPBE": -0.06}, "r²SCAN's_range": [-0.07, -0.05], "r²SCAN's_standard_error": 0.01, "methods'_agreement_beyond_0.05_eV": {"on_each_member's_sign": {"agree": 1, "disagree": 0, "too_close_to_tell": 1}, "on_each_pair's_order": {"agree": 0, "disagree": 0, "too_close_to_tell": 1}}}, "barrier_eV": {"count": 2, "mean": {"r²SCAN": 1.41, "PBEsol": 1.51, "RPBE": 1.42}, "r²SCAN's_range": [1.37, 1.45], "r²SCAN's_standard_error": 0.04, "methods'_agreement_beyond_0.05_eV": {"on_each_member's_sign": {"agree": 2, "disagree": 0}, "on_each_pair's_order": {"agree": 0, "disagree": 1}}}, "activation_over_the_host's_own_atom_eV": {"count": 2, "mean": {"r²SCAN": -0.03, "PBEsol": 0.01, "RPBE": -0.02}, "r²SCAN's_range": [-0.04, -0.03], "r²SCAN's_standard_error": 0.01, "methods'_agreement_beyond_0.05_eV": {"on_each_member's_sign": {"agree": 0, "disagree": 0, "too_close_to_tell": 2}, "on_each_pair's_order": {"agree": 0, "disagree": 0, "too_close_to_tell": 1}}}}}, "hops": [{"hop": 1, "cell": 1, "between_sites_of": "Ru", "no_barrier": "From both sites the guest relaxed to within 1 Å of one place, so it makes no hop between them.", "no_binding": "The guest's places with and without the vacancy are 1.1 Å apart, so the difference between two sites might count as binding.", "doubts": ["At the start, the guest lies over 1 Å from its place in the hop of the host's own atom."], "substitution_energy_eV": {"r²SCAN": 0.17, "PBEsol": 0.18, "RPBE": 0.14}, "barrier_of_the_host's_own_atom_eV": {"r²SCAN": 0.83, "PBEsol": 0.74, "RPBE": 0.73}, "vacancy's_formation_energy_with_no_guest_eV": {"PBEsol": 1.61, "RPBE": 1.44}, "in_r²SCAN": {"with_no_vacancy": {"distance_from_the_site_Å": 0.2, "neighbours": {"Ru": {"count": 8, "shortest_Å": 2.51, "mean_Å": 2.86}, "Ta": {"count": 5, "shortest_Å": 2.72, "mean_Å": 2.92}}, "charge_e": 0.93, "volume_Å³": 13.7, "moment_μB": 0.0}, "at_the_start": {"neighbours": {"Ru": {"count": 6, "shortest_Å": 2.49, "mean_Å": 2.92}, "Ta": {"count": 7, "shortest_Å": 2.77, "mean_Å": 3.21}}, "charge_e": 0.98, "volume_Å³": 15.2, "moment_μB": 0.0, "atoms_near": "Ru -0.98 -2.29 -0.01; Ru -0.72 -0.73 2.38; Ta 1.83 2.07 0.13; Ta 0.21 0.95 -2.63; Ru 0.57 1.85 2.24; Ru -2.01 1.65 -1.43; Ru 2.48 -0.35 -1.60; Ta -2.88 -0.33 0.85; Ta 0.82 -2.10 -2.26; Ta -2.18 -0.89 -2.24; Ru -1.98 1.55 2.48"}}}, {"hop": 2, "cell": 1, "between_sites_of": "Ta", "barrier_eV": {"r²SCAN": 1.37, "PBEsol": 1.39, "RPBE": 1.48}, "end_over_start_eV": {"r²SCAN": 0.54, "PBEsol": 0.39, "RPBE": 0.61}, "substitution_energy_eV": {"r²SCAN": 0.02, "PBEsol": 0.02, "RPBE": 0.02}, "binding_to_the_vacancy_eV": {"r²SCAN": -0.07, "PBEsol": -0.07, "RPBE": -0.07}, "activation_over_the_host's_own_atom_eV": {"r²SCAN": -0.03, "PBEsol": 0.02, "RPBE": -0.02}, "barrier_of_the_host's_own_atom_eV": {"r²SCAN": 1.47, "PBEsol": 1.43, "RPBE": 1.57}, "vacancy's_formation_energy_with_no_guest_eV": {"r²SCAN": 2.0, "PBEsol": 2.26, "RPBE": 1.8}, "log10_of_the_hop's_rate_per_s": {"100 °C": {"r²SCAN": -5.6, "PBEsol": -5.9, "RPBE": -7.1, "spread": 1.5}, "400 °C": {"r²SCAN": 2.9, "PBEsol": 2.7, "RPBE": 2.1, "spread": 0.8}}, "in_r²SCAN": {"with_no_vacancy": {"distance_from_the_site_Å": 0.0, "neighbours": {"N": {"count": 3, "shortest_Å": 2.09, "mean_Å": 2.17}, "Ru": {"count": 5, "shortest_Å": 2.68, "mean_Å": 2.89}, "Ta": {"count": 7, "shortest_Å": 2.87, "mean_Å": 3.14}}, "charge_e": 1.5, "volume_Å³": 12.4, "moment_μB": 0.0}, "at_the_start": {"neighbours": {"N": {"count": 3, "shortest_Å": 2.05, "mean_Å": 2.22}, "Ru": {"count": 5, "shortest_Å": 2.63, "mean_Å": 2.84}, "Ta": {"count": 6, "shortest_Å": 2.87, "mean_Å": 3.12}}, "charge_e": 1.52, "volume_Å³": 12.3, "moment_μB": 0.0, "atoms_near": "N -1.40 -1.44 -0.42; N -1.39 1.52 -0.54; N 0.87 -2.23 0.59; Ru 1.48 -0.38 -2.14; Ru 1.33 -0.85 2.14; Ru -0.01 2.59 0.62; Ru 0.02 1.90 -2.09; Ta 2.51 1.39 -0.11; Ta 0.11 -2.47 -1.47; Ta -1.16 -2.28 1.64; N -2.24 -0.25 2.13; Ta 2.92 -1.49 0.02; Ta -0.67 0.59 3.17; Ta -2.49 1.87 1.25; Ru 1.60 1.80 2.41"}, "at_the_top": {"neighbours": {"N": {"count": 2, "shortest_Å": 2.08, "mean_Å": 2.16}, "Ru": {"count": 5, "shortest_Å": 2.43, "mean_Å": 2.85}, "Ta": {"count": 5, "shortest_Å": 3.02, "mean_Å": 3.4}}, "volume_Å³": 14.2, "moment_μB": 0.0, "atoms_near": "N -1.48 1.04 1.04; N -0.72 -1.76 1.20; Ru 0.61 2.16 -0.93; Ru 2.30 -1.07 -0.50; Ru 0.42 1.92 1.82; Ta 0.73 -2.90 0.39; Ru 1.62 0.30 -2.59; N -2.81 -0.94 -1.21; Ta 2.89 0.67 1.62; Ta -2.44 -2.37 0.31; Ta -1.81 2.92 0.08; Ru 0.61 -2.30 -2.53"}, "moving_most_across_the_top": "the guest", "at_the_end": {"neighbours": {"N": {"count": 3, "shortest_Å": 2.27, "mean_Å": 2.29}, "Ru": {"count": 6, "shortest_Å": 2.4, "mean_Å": 2.9}, "Ta": {"count": 6, "shortest_Å": 3.0, "mean_Å": 3.26}}, "charge_e": 1.53, "volume_Å³": 13.0, "moment_μB": 0.0}, "jump_Å": 2.73, "neighbours_left_behind": 9, "other_atoms_that_moved_over_1_Å": [], "band": [[0.0, 0.0], [0.1, 0.24], [0.4, 0.43], [0.7, 0.35], [0.9, 0.1], [1.2, 0.64], [1.4, 1.17], [1.9, 1.3], [2.4, 0.68], [2.6, 0.58], [2.7, 0.48]], "moved_with_spin": false, "rise_in_the_cell's_pressure_from_start_to_top_GPa": -0.79, "estimated_change_at_a_relaxed_volume_eV": {"barrier": -0.06}}}, {"hop": 3, "cell": 2, "between_sites_of": "Ta", "barrier_eV": {"r²SCAN": 1.45, "PBEsol": 1.63, "RPBE": 1.36}, "end_over_start_eV": {"r²SCAN": 0.32, "PBEsol": 0.31, "RPBE": 0.17}, "substitution_energy_eV": {"r²SCAN": 0.08, "PBEsol": 0.08, "RPBE": 0.07}, "binding_to_the_vacancy_eV": {"r²SCAN": -0.05, "PBEsol": -0.04, "RPBE": -0.05}, "activation_over_the_host's_own_atom_eV": {"r²SCAN": -0.04, "PBEsol": -0.01, "RPBE": -0.03}, "barrier_of_the_host's_own_atom_eV": {"r²SCAN": 1.54, "PBEsol": 1.68, "RPBE": 1.43}, "vacancy's_formation_energy_with_no_guest_eV": {"r²SCAN": 2.91, "PBEsol": 3.19, "RPBE": 2.65}, "log10_of_the_hop's_rate_per_s": {"100 °C": {"r²SCAN": -6.7, "PBEsol": -9.1, "RPBE": -5.4, "spread": 3.7}, "400 °C": {"r²SCAN": 2.3, "PBEsol": 1.0, "RPBE": 3.0, "spread": 2.0}}, "in_r²SCAN": {"with_no_vacancy": {"distance_from_the_site_Å": 0.0, "neighbours": {"N": {"count": 3, "shortest_Å": 2.06, "mean_Å": 2.11}, "Ru": {"count": 4, "shortest_Å": 2.51, "mean_Å": 2.89}, "Ta": {"count": 6, "shortest_Å": 3.0, "mean_Å": 3.23}}, "charge_e": 1.66, "volume_Å³": 13.2, "moment_μB": 0.0}, "at_the_start": {"neighbours": {"N": {"count": 3, "shortest_Å": 1.99, "mean_Å": 2.09}, "Ru": {"count": 4, "shortest_Å": 2.48, "mean_Å": 2.88}, "Ta": {"count": 5, "shortest_Å": 3.02, "mean_Å": 3.29}}, "charge_e": 1.76, "volume_Å³": 13.2, "moment_μB": 0.0, "atoms_near": "N -0.43 -1.83 0.63; N 2.01 -0.45 0.53; N 0.52 1.83 1.01; Ru 0.24 0.08 -2.46; Ru -2.24 0.40 -1.42; Ru -1.21 2.65 0.09; Ta 2.66 0.43 -1.36; Ta -2.43 -2.03 0.45; Ta 2.40 1.28 1.68; Ta -2.93 0.91 1.03; Ru -1.77 -1.98 -2.17; N -2.59 -0.83 2.19; Ru 1.09 2.63 -2.14"}, "at_the_top": {"neighbours": {"N": {"count": 2, "shortest_Å": 1.94, "mean_Å": 2.02}, "Ru": {"count": 4, "shortest_Å": 2.41, "mean_Å": 2.87}, "Ta": {"count": 6, "shortest_Å": 3.03, "mean_Å": 3.4}}, "charge_e": 1.71, "volume_Å³": 14.2, "moment_μB": 0.0, "atoms_near": "N -0.71 -1.14 1.39; N 1.91 0.40 0.80; Ru 0.01 1.02 -2.18; Ru -2.21 1.19 -0.81; Ru -2.00 -1.12 -1.84; Ta 2.42 1.52 -1.00; Ta -2.64 -1.32 0.82; N 0.47 2.73 1.54; Ta -0.03 -2.96 1.46; N 1.65 -2.90 0.45; Ru 2.25 -0.42 -2.62; Ta 3.10 -1.23 1.06"}, "moving_most_across_the_top": "the guest", "at_the_end": {"neighbours": {"N": {"count": 2, "shortest_Å": 2.01, "mean_Å": 2.15}, "Ru": {"count": 7, "shortest_Å": 2.62, "mean_Å": 2.88}, "Ta": {"count": 5, "shortest_Å": 2.9, "mean_Å": 3.29}}, "volume_Å³": 13.3, "moment_μB": 0.0}, "jump_Å": 2.6, "neighbours_left_behind": 6, "other_atoms_that_moved_over_1_Å": [], "band": [[0.0, 0.0], [0.0, 0.08], [0.1, 0.2], [0.5, 0.99], [1.0, 1.4], [1.6, 0.98], [2.2, 0.45], [2.5, 0.36], [2.6, 0.33]], "moved_with_spin": false, "rise_in_the_cell's_pressure_from_start_to_top_GPa": 1.1, "estimated_change_at_a_relaxed_volume_eV": {"barrier": 0.02}}}, {"hop": 4, "cell": 3, "between_sites_of": "Ru", "doubts": ["Some of these results are doubtful; see the notes after them."], "barrier_eV": {"r²SCAN": 1.4, "PBEsol": 1.11, "RPBE": 1.35}, "end_over_start_eV": {"r²SCAN": 1.48, "PBEsol": 1.17, "RPBE": 1.35}, "substitution_energy_eV": {"r²SCAN": -0.11, "PBEsol": -0.22, "RPBE": -0.15}, "binding_to_the_vacancy_eV": {"r²SCAN": 0.0, "PBEsol": -0.18, "RPBE": 0.0}, "activation_over_the_host's_own_atom_eV": {"r²SCAN": -0.68, "PBEsol": -0.76, "RPBE": -0.63}, "barrier_of_the_host's_own_atom_eV": {"r²SCAN": 2.09, "PBEsol": 2.05, "RPBE": 1.98}, "vacancy's_formation_energy_with_no_guest_eV": {"r²SCAN": 0.49, "PBEsol": 0.74, "RPBE": 0.46}, "log10_of_the_hop's_rate_per_s": {"100 °C": {"r²SCAN": -6.0, "PBEsol": -2.1, "RPBE": -5.3, "spread": 3.9}, "400 °C": {"r²SCAN": 2.7, "PBEsol": 4.8, "RPBE": 3.0, "spread": 2.1}}, "in_r²SCAN": {"with_no_vacancy": {"distance_from_the_site_Å": 0.4, "neighbours": {"N": {"count": 2, "shortest_Å": 2.1, "mean_Å": 2.16}, "Ru": {"count": 5, "shortest_Å": 2.78, "mean_Å": 3.01}, "Ta": {"count": 8, "shortest_Å": 2.89, "mean_Å": 3.08}}, "charge_e": 1.12, "volume_Å³": 14.2, "moment_μB": 0.0}, "at_the_start": {"neighbours": {"N": {"count": 2, "shortest_Å": 2.04, "mean_Å": 2.05}, "Ru": {"count": 4, "shortest_Å": 2.8, "mean_Å": 2.89}, "Ta": {"count": 8, "shortest_Å": 2.77, "mean_Å": 3.14}}, "charge_e": 1.19, "volume_Å³": 13.9, "moment_μB": 0.0, "atoms_near": "N 0.99 0.91 -1.54; N 0.30 -1.97 -0.52; Ta -1.09 1.46 -2.09; Ta -2.02 0.06 1.91; Ru -1.45 2.27 0.75; Ru -1.07 -1.60 -2.10; Ru 0.54 1.48 2.42; Ta 0.66 -1.14 2.59; Ta 1.29 2.60 -0.33; Ru -2.97 0.25 -0.64; Ta -1.47 -2.80 0.25; Ta 1.66 -1.92 -2.07; N 2.55 -1.55 1.68; N -0.27 -2.94 2.01; Ta 1.44 -3.18 0.82"}, "at_the_top": {"neighbours": {"N": {"count": 3, "shortest_Å": 2.07, "mean_Å": 2.22}, "Ru": {"count": 2, "shortest_Å": 2.81, "mean_Å": 3.16}, "Ta": {"count": 9, "shortest_Å": 2.73, "mean_Å": 3.07}}, "charge_e": 1.08, "volume_Å³": 14.7, "moment_μB": 0.0, "atoms_near": "N 0.24 -1.15 1.71; N 1.32 -0.55 -1.67; N -1.98 -1.22 -0.54; Ta -0.74 -1.46 -2.18; Ta 0.96 1.00 2.43; Ru 1.60 2.31 -0.05; Ta 0.48 1.28 -2.48; Ta -1.00 -2.72 0.63; Ta -1.61 -0.60 2.56; Ta -1.23 2.85 -0.46; Ta 2.38 -1.65 1.58; N -1.53 1.75 -2.35; Ta 3.23 0.32 -0.94; Ta 1.86 -2.54 -1.35; Ru -1.79 2.00 2.27"}, "moving_most_across_the_top": "the guest", "at_the_end": {"neighbours": {"N": {"count": 2, "shortest_Å": 2.09, "mean_Å": 2.1}, "Ru": {"count": 1, "shortest_Å": 2.52, "mean_Å": 2.52}, "Ta": {"count": 9, "shortest_Å": 2.83, "mean_Å": 3.04}}, "charge_e": 0.86, "volume_Å³": 15.9, "moment_μB": 0.0}, "jump_Å": 2.88, "neighbours_left_behind": 9, "other_atoms_that_moved_over_1_Å": [], "band": [[0.0, 0.0], [0.7, 0.42], [1.4, 0.69], [1.7, 0.89], [2.4, 1.36], [2.7, 1.21], [2.8, 0.3], [2.9, 0.73], [2.9, 1.3]], "band's_warnings": ["neb_end_point"], "moved_with_spin": false, "rise_in_the_cell's_pressure_from_start_to_top_GPa": -0.35, "estimated_change_at_a_relaxed_volume_eV": {"barrier": -0.01}}, "notes_on_the_results": {"doubts": ["The end lies under 0.05 eV below the top, on the band or in the single points, so the guest may fall straight back."]}}], "run_times": ["r²SCAN relaxations and elastic bands in our DFT code, for a hop into a vacancy, 4 runs (107 atoms): 36 to 71 s each on one H200.", "searches for lower electronic states, and single points in r²SCAN, PBEsol and RPBE, in our DFT code, 6 runs (107 to 108 atoms): 45 to 153 s each on one H200.", "a search for paths on the learned potential PET-MAD-S 1.6, 4 runs (107 atoms): 63 to 1,072 s each on 4 vCPUs (AMD EPYC).", "r²SCAN relaxations and elastic bands in our DFT code, for a hop into a vacancy, 4 runs (107 atoms): 26 to 67 s each on one H100.", "searches for lower electronic states, and single points in r²SCAN, PBEsol and RPBE, in our DFT code, 9 runs (107 to 108 atoms): 45 to 139 s each on one H100.", "r²SCAN relaxations in our DFT code, of a guest on the host's site, 4 runs (108 atoms): 309 to 727 s each on 8 vCPUs (AMD EPYC, Intel Xeon).", "r²SCAN relaxation of an element's crystal in our DFT code, 3 runs (1 to 2 atoms): 9 to 12 s each on 8 vCPUs (AMD EPYC).", "PBEsol relaxation of an element's crystal in our DFT code, 3 runs (1 to 2 atoms): 7 to 9 s each on 8 vCPUs (AMD EPYC).", "RPBE relaxation of an element's crystal in our DFT code, 3 runs (1 to 2 atoms): 6 to 9 s each on 8 vCPUs (AMD EPYC)."]}